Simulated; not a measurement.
{"formula": "SrY2S4", "space_group": "Cmcm", "property": "point defect", "of": {"defect": "N on S's site", "site": ["S", "8f", 0, 0.2701, 0.615]}, "method": {"name": "HSE06 supercell at one k-point, with the atoms held where r²SCAN+rVV10 left them after a search in PBEsol, and corrected for its size", "program": "VASP 6.6.1, with our DFT code for the band gap and the permittivities, and pydefect 0.10.1 for the correction", "known_error": "Only two deep acceptors' levels were checked, which were 0.06 and 0.13 eV deeper than measured; it binds localised holes less deeply than our study in r²SCAN, by up to 2 eV in the widest gaps."}, "notes": ["Charges from +3 to −1 were calculated, in a supercell of 70 atoms whose images lie 11.8 Å apart. There, at one mean-value k-point, away from Γ, VASP relaxed 21 defect structures with PBEsol, and then, with r²SCAN+rVV10, the best at each charge that the defect held. A relaxation stops, often at its first step in the second functional, once it is predicted to gain under 4 meV more in the first or 8 meV in the second, and that gain is counted. One that runs out of steps may have up to 50 meV left. The size correction (after Kumagai and Oba) uses a static permittivity of 14 to 34 by axis. Of three sites it is on the one that is lowest at a charge of −1, by 0.14 and 0.63 eV in PBEsol. Its other charges were started only there, and on another site its levels may differ.", "VASP then ran HSE06 on six of the defect's structures and on the perfect cell, with the atoms held. Those are the states that were stable in r²SCAN or might become so, and the hybrid hasn't tested any other charge. The valence-band top is the perfect cell's highest level, moved by r²SCAN's step from its k-point to the true top, and the gap of 2.2 eV is HSE06's by our DFT code.", "Only the nearest neighbours are listed, so longer bonds may be left out.", "The remaining notes are on the crystal's structure and ground state.", "The gap in r²SCAN+rVV10 is typically 20 to 30% too narrow, by our tests."], "caution": "Some of these results are doubtful; see the notes after them.", "values": {"host_band_gap_eV": 2.24, "stable_charges": [3, 0, -1], "further_charges_may_be_stable": true, "transition_levels": [{"charges": "+3/0", "above_valence_band_eV": 0.49, "below_conduction_band_eV": 1.75}, {"charges": "0/-1", "above_valence_band_eV": 0.56, "below_conduction_band_eV": 1.68}]}, "structure": {"cell": {"a": 3.956, "b": 12.995, "c": 13.351}, "sites": [["Sr", "4c", 0, 0.1124, 0.25], ["Y", "8f", 0, 0.3657, 0.0692], ["S", "4a", 0, 0, 0], ["S", "4c", 0, 0.4491, 0.25], ["S", "8f", 0, 0.2701, 0.615]], "relaxed_in": "r²SCAN+rVV10", "starting_structure": "a calculated one from the Alexandria database"}, "ground_state": {"method": "r²SCAN+rVV10", "program": "our DFT code", "energy_above_hull_meV_per_atom": 15, "magnetic_order": "none"}, "notes_on_the_results": {"notes": ["As the Fermi level rises through the gap, the defect's charge goes from +3 to 0, then −1. (+3/0) lies 0.49 eV above the valence-band top and 1.75 eV below the conduction-band bottom. It takes more than one electron at once (negative U), and there the charge +2 lies 0.08 eV higher and +1 lies 0.31 eV higher. (0/−1) lies 0.56 eV above the valence-band top and 1.68 eV below the conduction-band bottom.", "Counting from the valence-band top, the study from r²SCAN+rVV10's energies, in the same gap, has (+3/0) at 0.32 eV; (0/−1) at 0.59 eV. That study's energy at a charge of 0 isn't plain r²SCAN's, whose self-interaction tends to spread a carrier. The trapped hole's energy is taken from its orbital, as calculated in the same structure without that carrier.", "At a charge of −1, it has 3 Y at 2.21 Å, where S had 3 Y at 2.72 to 2.76 Å and 2 Sr at 3.08 Å (of which 2 Sr are now 3.34 to 3.40 Å away), and lies 0.5 Å off the site. At a charge of 0, with one unpaired electron and 75% of the atoms' spin on one N, it has 3 Y at 2.32 Å, where S had 3 Y at 2.72 to 2.76 Å and 2 Sr at 3.08 Å (of which 2 Sr are now 3.47 to 3.50 Å away), and lies 0.6 Å off the site. At a charge of +3, it has 1 S at 1.65 Å and 3 Y at 2.35 to 2.39 Å, where S had 3 Y at 2.72 to 2.76 Å and 2 Sr at 3.08 Å (of which 2 Sr are now 3.61 to 3.86 Å away), and lies 0.6 Å off the site, and one S atom has moved 2.4 Å towards the defect's site, and two S have formed a bond of 2.15 Å.", "At a charge of +2, HSE06 leaves a force of 0.7 eV/Å, net of any in the perfect cell, on an atom of a localised state that misses being stable by 0.08 eV, so that state might gain up to some tenths of an eV by relaxing. With self-interaction taken out, the study in r²SCAN traps a hole 0.59 eV from the valence-band top, at a charge of 0. Methods can differ by half an eV or more on such a carrier, even on one structure.", "The remaining notes are on the crystal's structure and ground state.", "The crystal lies 15 meV per atom above another structure of this formula, one from the Materials Project in space group Pnma."]}, "run_times": {"this_property": ["Our DFT code, r²SCAN single point, 2 runs (14 atoms): 8 s (24 k-points) and 19 s (180 k-points) on 4 vCPUs (AMD EPYC).", "Our DFT code, r²SCAN single point with band energies (14 atoms, 24 k-points, bands at 82 k-points): 12 s on 16 vCPUs (AMD EPYC).", "Our DFT code, r²SCAN single point with band energies, 3 runs (14 atoms): from 11 s (24 k-points, bands at 10 k-points) to 17 s (96 k-points, bands at 4 k-points) on 4 vCPUs (AMD EPYC), summing to 42 s.", "Our DFT code, HSE06 single point with band energies (14 atoms, 24 k-points, bands at 1 k-point): 65 s on 16 vCPUs (AMD EPYC).", "Our DFT code, r²SCAN DFPT Γ-point phonons, permittivity and Born charges with their ground state (14 atoms, 48 k-points, further k-points of its own for the field's response): 69 s on 16 vCPUs (AMD EPYC).", "Our DFT code, r²SCAN DFPT Γ-point phonons with their ground state (14 atoms, 192 k-points): 68 s on 16 vCPUs (AMD EPYC).", "pydefect, finite-size charge corrections, 35 runs: 2 to 4 s each on 4 vCPUs, summing to 86 s.", "Its runs, timed or not, include those on the perfect crystal, and the semilocal search for the defect's structures."]}}